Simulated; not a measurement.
{"formula": "SrCoZn11", "space_group": "C2/m", "property": "electric field gradients and quadrupole couplings", "method": {"name": "r²SCAN", "program": "dft", "known_error": "In our tests on 74 crystals, none a known magnet or with a U, 83 quadrupole couplings lay typically 10% from the measured ones, but small ones can be far off, and in four salts with nearly degenerate d orbitals Fe's Mössbauer splittings were mostly 1.6 to 3 times too large."}, "notes": ["The gradients are for atoms at rest. Vzz is the tensor's principal value of largest size. A coupling is the size of eQVzz/h, for the isotope's tabulated quadrupole moment Q (Stone, IAEA, INDC(NDS)-0833, 2021). A site's number counts its element's sites in the structure's order.", "At Sr, Zn1, Zn2, Zn3 and Zn4, a coarser mesh of k-points may change the gradient by up to a quarter, or by 0.04 × 10²¹ V/m² where it is small.", "The gradients are those of the magnetic state, whose order, uneven filling of the orbitals or slight distortion can give a site a gradient or an asymmetry that the structure's symmetry forbids. Where it makes a site's atoms differ, the largest is given. An NQR line leaves out the hyperfine field of that order, which would split it.", "The remaining notes are on the crystal's structure and ground state.", "r²SCAN puts the magnetic metals Cr, Fe and Co too low in energy beside many of their compounds, so one that has been made can seem unstable, most of all where that element is among its competing phases.", "r²SCAN can give a metal moments that are too large, or that the real one lacks, and can choose the wrong order."], "caution": "Some of these results are doubtful; see the notes after them.", "structure": {"cell": {"a": 4.986, "b": 12.76, "c": 6.794, "beta": 110.84}, "sites": [["Sr", "2a", 0, 0, 0], ["Co", "2d", 0, 0.5, 0.5], ["Zn", "2c", 0, 0, 0.5], ["Zn", "4e", 0.25, 0.25, 0], ["Zn", "8j", 0.1086, 0.3854, 0.2361], ["Zn", "8j", 0.1893, 0.1754, 0.36]], "relaxed_in": "r²SCAN", "starting_structure": "a calculated one from the Alexandria database"}, "values": {"sites": {"Sr": {"Vzz_1e21_V_per_m2": 3.79, "asymmetry": 0.87, "isotope": "87Sr", "quadrupole_coupling_size_MHz": 27.9, "highest_NQR_line_MHz": 4.36}, "Co": {"Vzz_1e21_V_per_m2": 2.58, "asymmetry": 0.04, "Vzz_axis": "at 52° to its shortest bond (to Zn)", "isotope": "59Co", "quadrupole_coupling_size_MHz": 26.2, "highest_NQR_line_MHz": 5.61}, "Zn1": {"Vzz_1e21_V_per_m2": -5.3, "asymmetry": 0.15, "isotope": "67Zn", "quadrupole_coupling_size_MHz": 15.6, "highest_NQR_line_MHz": 4.67}, "Zn2": {"Vzz_1e21_V_per_m2": -0.96, "asymmetry": 0.89, "isotope": "67Zn", "quadrupole_coupling_size_MHz": 2.82, "highest_NQR_line_MHz": 0.76}, "Zn3": {"Vzz_1e21_V_per_m2": -3.1, "asymmetry": 0.7, "isotope": "67Zn", "quadrupole_coupling_size_MHz": 9.14, "highest_NQR_line_MHz": 2.54}, "Zn4": {"Vzz_1e21_V_per_m2": -2.91, "asymmetry": 0.98, "isotope": "67Zn", "quadrupole_coupling_size_MHz": 8.6, "highest_NQR_line_MHz": 2.28}}}, "ground_state": {"method": "r²SCAN", "program": "dft", "energy_above_hull_meV_per_atom": 88, "magnetic_order": "antiferromagnetic"}, "notes_on_the_results": {"notes": ["By Löwdin's projections, Co's d orbitals hold 8.01 electrons, and dxy + dx²−y² − (dxz + dyz)/2 − dz² is +0.09, with z along the axis of Vzz. These counts move charge from anions to cations, so they compare only between sites with like neighbours, and to about 0.03 electron. A positive imbalance makes Vzz more positive, but uneven p orbitals, which aren't counted, often outweigh it.", "Where the asymmetry is near 1, Vzz's sign and axis say little."]}, "run_times": {"this_property": ["r²SCAN single point with electric field gradients, 2 runs (26 atoms, spin-polarised): 1.9 min (160 k-points) and 2.7 min (288 k-points) on 16 vCPUs (Intel Xeon).", "r²SCAN single point (26 atoms, 225 k-points, spin-polarised): 1.7 min on 16 vCPUs (Intel Xeon).", "Together these used 1.7 vCPU-hours."]}}